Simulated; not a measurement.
{"formula": "K2NaTaTe4", "space_group": "I-42m", "property": "refractive index and optical absorption", "method": {"name": "r²SCAN+rVV10 by independent particles, moved to HSE06's gap, without excitons, local fields, phonons or spin–orbit coupling", "program": "dft", "known_error": "In our tests on 54 crystals with direct gaps over 1.2 eV, it missed the refractive index measured below the gap by 3% on average, while Abbe numbers were about a quarter too high, and absorption near the edge was often only half the measured."}, "notes": ["If p, d or f levels of Te form a band edge, spin–orbit coupling mixes them, which can shrink the spread between polarisations.", "The onsets share the error of HSE06's gap. In our tests on 150 semiconductors to which it gave 1 to 4 eV, HSE06 missed the measured gap by 0.3 eV on average, and was up to about 1 eV too narrow in ionic ones.", "Coordinates of k are in the reciprocal axes of the conventional cell.", "The remaining notes are on the crystal's structure and ground state.", "The gap in r²SCAN+rVV10 is typically 20 to 30% too narrow, by our tests.", "With spin–orbit coupling a gap in r²SCAN+rVV10 is usually too narrow, so it needn't be nearer the real one than the gap without."], "caution": "Some of these results are doubtful; see the notes after them.", "values": {"refractive_index_at_long_wavelengths": 2.51, "electronic_permittivity": 6.32, "refractive_index_at_589_nm": 3.05, "refractive_index_at_589_nm_by_polarisation": {"across c": 3.03, "along c": 3.1}, "birefringence_at_long_wavelengths": 0.019, "birefringence_at_589_nm": 0.071, "abbe_number": null, "onset_of_direct_absorption_at_1_per_μm_eV": 1.73, "onset_above_band_gap_eV": 0.02, "onset_of_direct_absorption_at_10_per_μm_eV": 2.19, "direct_absorption_at_589_nm_per_μm": 8.2, "efficiency_of_an_ideal_solar_cell_0.5_μm_thick_by_direct_absorption_percent": 27.8}, "structure": {"cell": {"a": 8.551, "c": 7.748}, "sites": [["K", "4c", 0, 0.5, 0], ["Na", "2a", 0, 0, 0], ["Ta", "2b", 0, 0, 0.5], ["Te", "8i", 0.1753, 0.1753, 0.3003]], "relaxed_in": "r²SCAN+rVV10", "starting_structure": "a calculated one from the Alexandria database"}, "ground_state": {"method": "r²SCAN+rVV10", "program": "dft", "energy_above_hull_meV_per_atom": 16, "magnetic_order": "none"}, "notes_on_the_results": {"notes": ["Every transition is moved up by 0.40 eV, which makes the least direct gap 1.71 eV, as in HSE06. That is also its band gap.", "The transition across r²SCAN+rVV10's least direct gap, at the zone-boundary point k = (1, 0, 0), is allowed: its Kane energy 2|p|²/m is 1.41 eV, as a mean over polarisations (2.1 across c and 0.00 along c). That is summed over the 2 transitions within about 0.03 eV of the lowest.", "Some polarisation reaches 1 per μm at 1.72 eV, and at 1.94 eV all of them do, a spread of 0.22 eV. By axis, it is first reached at 1.72 eV across c and 1.94 eV along c.", "Up to 9 eV, the mean ε₂, smoothed by 0.1 eV, has peaks of 8.2 at 3.5 eV, 8.4 at 4.3 eV, 6.7 at 6.3 eV and 6.2 at 7.3 eV.", "Light of 589 nm lies above the direct gap, so the index there is the real part of a complex one, which we haven't tested and which can change fast with the wavelength. The mean index doesn't rise from 656 nm to 486, where it is 3.01 and 2.94, so it has no Abbe number.", "Sunlight (AM1.5G) offers 22.3 mA/cm² above the band gap of 1.71 eV, of which a film 500 nm thick on a mirror, with no reflection at its front, absorbs 21.5. With only the radiative loss of a perfect absorber with that gap, a film's efficiency would be 27.8%.", "Spin–orbit coupling, which is left out, narrows the least direct gap by 0.17 eV, and may move the onsets by as much. The absorption at 589 nm could then be much stronger."]}, "run_times": {"this_property": ["HSE06 single point (8 atoms, 4×4×4 k-mesh): 9 s on 16 vCPUs (AMD EPYC).", "r²SCAN+rVV10 single point with independent-particle optics (8 atoms, 4×4×4 k-mesh, 106 bands, k·p interpolation between the k-points): 68 s on 4 vCPUs (Intel Xeon).", "r²SCAN+rVV10 single point with independent-particle optics (8 atoms, 4×4×4 k-mesh, 1 k-point for the optics, 19 empty bands): 38 s on 4 vCPUs (Intel Xeon).", "Together these used 9.5 vCPU-minutes."]}}